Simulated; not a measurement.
{"formula": "CsCuUSe3", "space_group": "Cmcm", "property": "band gap", "method": {"name": "HSE06, without phonons or spin–orbit coupling", "program": "dft", "known_error": "We have no test on such magnets, and in our tests on four magnetic dioxides of actinides HSE06 missed the measured gap by 0.3 eV on average."}, "notes": ["The least direct gap is taken within one spin.", "HSE06's band edges were sought on its k-mesh, at points where the ground state's bands lie at or near their edges, and where its own levels pointed to a narrower gap. So a place that symmetry doesn't fix is usually taken from those bands, and is only rough.", "Spin–orbit coupling, which is left out, splits a partly filled f shell, and may change this gap markedly.", "Coordinates of k are in the reciprocal axes of the conventional cell.", "The remaining notes are on the crystal's structure and ground state.", "A partly filled 5f shell has several states in r²SCAN, and a calculation can end in one that is up to 0.1 eV per atom above the lowest, with another gap and another ranking of the magnetic orders.", "The ground state's moments on uranium are the spins alone, without the orbital moments that spin–orbit coupling brings. The real moments on uranium, and their order, may be quite different, or they may vanish.", "r²SCAN puts the filled 5f levels of uranium too high and the empty ones too low, so the real gap may be much wider than r²SCAN's.", "r²SCAN+rVV10 can choose the wrong magnetic order, or give one to a crystal that really has none."], "caution": "The crystal's structure or ground state is in some doubt; see the notes after the results.", "values": {"band_gap_eV": 2.1, "gap_type": "indirect", "valence_top_at": "Γ", "conduction_bottom_at": "near k = (0.4, 0, 0)", "least_direct_gap_eV": 2.22, "least_direct_gap_at": "zone-boundary point k = (0.5, 0.5, 0)", "band_gap_with_spin_orbit_eV": null}, "structure": {"cell": {"a": 4.11, "b": 15.735, "c": 10.737}, "sites": [["Cs", "4c", 0, 0.259, 0.25], ["Cu", "4c", 0, 0.5358, 0.25], ["U", "4a", 0, 0, 0], ["Se", "4c", 0, 0.9456, 0.25], ["Se", "8f", 0, 0.3808, 0.5603]], "relaxed_in": "r²SCAN+rVV10", "starting_structure": "a measured one from the Crystallography Open Database"}, "ground_state": {"method": "r²SCAN+rVV10", "program": "dft", "energy_above_hull_meV_per_atom": 0, "band_gap_eV": 0.44, "band_gap_with_spin_orbit_eV": 0.31, "magnetic_order": "ferromagnetic", "kind_of_order_is_decided_in_this_method": false}, "notes_on_the_results": {"notes": ["Both edges belong to the majority spin.", "HSE06 with spin–orbit coupling isn't set up here for magnets. The change that the coupling makes in r²SCAN+rVV10 would leave a gap of 1.98 eV, but what it does to this partly filled shell there needn't hold in HSE06.", "The remaining notes are on the crystal's structure and ground state.", "The magnetic order is undecided, since the lowest states are too close to rank with confidence."]}, "run_times": {"this_property": ["HSE06 single point with band energies, 2 runs (12 atoms, 24 k-points, bands at 5 k-points, spin-polarised): 14 to 17 min each on 16 vCPUs (AMD EPYC).", "PBEsol+U single point, 2 runs (12 atoms, 10 k-points, spin-polarised): 12 s to 3.4 min each on 4 vCPUs (AMD EPYC).", "PBEsol+U search for the lowest filling of the orbitals (12 atoms, 10 k-points, spin-polarised, light settings): 4.6 min on 4 vCPUs (AMD EPYC).", "Together these used 8.8 vCPU-hours."]}}